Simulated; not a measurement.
{"formula": "UI3Br", "space_group": "Cmcm", "property": "magnetic ordering temperature, exchange couplings and magnons", "method": {"name": "r²SCAN+rVV10 fit to collinear orders' energies, with a classical Monte Carlo", "program": "The DFT code and UppASD 6.0.2", "known_error": "Our tests had too few crystals with such spins to give its error."}, "notes": ["The couplings are from the energies of collinear orders, with the relaxed crystal held. 12 runs were made, in cells of up to 20 atoms. The k-meshes have 20 to 40 points. The order's distortion, which is averaged out of the structure, is left out of these runs too. It lowers the calculated order, so the model can understate that order's stability and its ordering temperature.", "The Curie–Weiss temperature is much rougher than an ordering temperature, and can have the wrong sign where couplings compete.", "With the same couplings, quantum spins S would have mean-field and Curie–Weiss temperatures (S + 1)/S times as large as these classical ones.", "The remaining notes are on the crystal's structure and ground state.", "A partly filled 5f shell has several states in r²SCAN, and a calculation can end in one that is up to 0.1 eV per atom above the lowest, with another gap and another ranking of the magnetic orders.", "The ground state's moments on uranium are the spins alone, without the orbital moments that spin–orbit coupling brings. The real moments on uranium, and their order, may be quite different, or they may vanish.", "r²SCAN puts the filled 5f levels of uranium too high and the empty ones too low, so the real gap may be much wider than r²SCAN's, as it was by 1.5 to 2 eV in our tests of three dioxides.", "With spin–orbit coupling a gap in r²SCAN+rVV10 is usually too narrow, so it needn't be nearer the real one than the gap without.", "r²SCAN+rVV10 can choose the wrong magnetic order, or give one to a crystal that really has none."], "caution": "Some of these results are doubtful; see the notes after them.", "structure": {"cell": {"a": 4.413, "b": 17.72, "c": 11.099}, "sites": [["U", "4c", 0, 0.118, 0.25], ["I", "4c", 0, 0.954, 0.25], ["I", "8f", 0, 0.3819, 0.5553], ["Br", "4c", 0, 0.2678, 0.25]], "relaxed_in": "r²SCAN+rVV10", "starting_structure": "a calculated one from the Alexandria database"}, "values": {"neel_temperature_K": null}, "ground_state": {"method": "r²SCAN+rVV10", "program": "dft", "energy_above_hull_meV_per_atom": 23, "magnetic_order": "antiferromagnetic"}, "notes_on_the_results": {"notes": ["Those differ slightly, which adds to the error of any difference between the runs, and can by itself fail a check.", "The fit is too poor for any of the figures below to be given as a value. Such a misfit comes from couplings of more than two spins, from orbitals that are filled differently in different orders, or from longer couplings than could be fitted.", "They are fitted to E = −Σ J e·e over pairs of unit vectors, so a positive J favours parallel spins. There are 4 couplings, out to 8.2 Å, which take in those of longer bonds. Of the couplings, 3 are too small to tell from none, and taken as none. The model lacks a coupling between spins two steps apart along a row of neighbours, at 8.8 Å, which no order in a merely doubled cell can show. The fit misses the energies by 18 meV per spin, where those energies span 58 meV per spin. The spins are U 2.0 μB, by the orders' net moments. Spin–orbit coupling is left out, and the functional describes the f moments of U badly, so what follows may be far from the truth.", "The chief couplings in meV, each with the first atom's number of such neighbours: U–U −9.2 (2 at 4.41 Å).", "All of one atom's couplings add up to: U −18.4 meV.", "Cooled in UppASD, the model ends in a spiral or canted state, 18 meV per spin below this order. In that state the U–U pairs at 4.41 Å that are parallel in this order have a mean cosine of −1.00. The gain is under twice what the fit misses its own energies by, so it doesn't show which state is really lower.", "In a classical Monte Carlo (UppASD) it is disordered even at a twenty-fifth of the 71 K of mean field, so no ordering temperature or magnons are given. Its couplings of over a twentieth of the strongest join the spins only into chains. The Curie–Weiss temperature is −71 K for these classical spins.", "The remaining notes are on the crystal's structure and ground state.", "In its magnetic order, a distortion shifts atoms by up to 0.01 Å, which is averaged out in the structure that is given.", "The ground state's band edges weren't searched for again with spin–orbit coupling, so its gap with that may be too wide."]}, "run_times": {"this_property": ["r²SCAN+rVV10 single point, 2 runs (20 atoms, spin-polarised): 28 s (24 k-points) and 41 s (20 k-points) on 16 vCPUs.", "r²SCAN+rVV10 single point, 8 runs (20 atoms, spin-polarised): from 25 s (20 k-points) to 2.0 min (24 k-points) on 16 vCPUs, summing to 11 min.", "r²SCAN+rVV10 single point, 2 runs (10 atoms, 40 k-points, spin-polarised): 2.6 to 4.2 min each on 4 vCPUs (Intel Xeon).", "UppASD, classical Heisenberg Monte Carlo temperature scan with the model's ground state (4 spins and 4 couplings per cell, supercells of some thousands of spins): 32 s on 16 vCPUs (Intel Xeon).", "Together these used 3.8 vCPU-hours."]}}